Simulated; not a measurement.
{"formula": "Ti3Fe3Ge2Si", "space_group": "P-62m", "property": "relaxed structure and formation energy", "method": {"name": "r²SCAN", "program": "dft", "known_error": "On magnetic metals in our tests, it missed measured formation enthalpies by 0.08 eV per atom and volumes by 2% on average. Its competing phases and elements may have used one too. Put on one zero, their energies agreed within 0.13 meV per atom in nine of ten, but about one magnetic run in fifty ended in another state."}, "notes": ["A learned potential took the relaxation's first steps, and DFT finished it. No distortion of lower symmetry was looked for, except any that an order of spins or orbitals brings, so the crystal may be unstable against one.", "The hull is built from a list of measured and predicted phases of these elements, in the same method. Most of those were relaxed by a learned potential and then loosely by DFT, which in a few left the potential's cell as it was.", "In our tests the cohesive energies of 22 transition metals missed by 0.4 eV per atom on average, and a compound carries its elements' errors in proportion.", "The states at the Fermi level are averaged over about 0.1 eV.", "Our list of phases has no other structure of this formula, so none was compared.", "r²SCAN puts the magnetic metals Cr, Fe and Co too low in energy beside many of their compounds, so one that has been made can seem unstable, most of all where that element is among its competing phases. In our tests, the formation energies of CoSb, Co₂P, Zr₂Co, HfCo₂, FeGe, FeSi and Cr₃Si lay about 0.1 to 0.2 eV per atom above measured ones, but those of Pt's alloys with Cr or Fe (CrPt₃, FePt, FePt₃ and Fe₃Pt) lay about as far below.", "r²SCAN can give a metal moments that are too large, or that the real one lacks, and can choose the wrong order."], "caution": "Some of these results are doubtful; see the notes after them.", "values": {"formation_energy_eV_per_atom": -0.569, "energy_above_hull_meV_per_atom": 0, "cohesive_energy_eV_per_atom": 5.07, "band_gap_eV": 0.0, "states_at_fermi_level_per_eV_per_atom": 0.5, "unenhanced_sommerfeld_coefficient_mJ_per_K2_per_mol_of_atoms": 1.17, "density_g_per_cm3": 6.52, "volume_Å3_per_atom": 13.7, "magnetic_order": "antiferromagnetic", "kind_of_order_is_decided_in_this_method": true, "net_moment_μB_per_formula_unit": 0.0, "dimensions_of_bonding": 3, "is_polar": false, "nearest_neighbours_Å": {"Fe–Si": 2.34, "Fe–Ge": 2.48, "Ti–Ge": 2.6}, "neighbours": {"Ti": "4 Ge at 2.60 Å, 1 Si at 2.62 Å, 6 Fe (2 at 2.82 and 4 at 2.85 Å) and 6 Ti (2 at 3.38 and 4 at 3.42 Å)", "Fe": "2 Si at 2.34 Å, 2 Ge at 2.48 Å, 2 Fe at 2.80 Å and 6 Ti (2 at 2.82 and 4 at 2.85 Å)", "Ge": "3 Fe at 2.48 Å and 6 Ti at 2.60 Å", "Si": "6 Fe at 2.34 Å and 3 Ti at 2.62 Å"}, "shortest_distances_of_other_pairs_Å": {"Ge–Ge": 3.38, "Si–Si": 3.38}, "lowest_mixture_of_other_formulas": [{"formula": "TiFeGe", "space_group": "Pnma", "share_of_atoms": 0.667, "formation_energy_eV_per_atom": -0.513, "structure_is_from": "our own calculations"}, {"formula": "TiFeSi", "space_group": "P-62m", "share_of_atoms": 0.333, "formation_energy_eV_per_atom": -0.649, "structure_is_from": "the Materials Project"}], "energy_above_that_mixture_meV_per_atom": -11}, "structure": {"cell": {"a": 6.494, "c": 3.376}, "sites": [["Ti", "3f", 0.4037, 0, 0], ["Fe", "3g", 0.751, 0, 0.5], ["Ge", "2d", "1/3", "2/3", 0.5], ["Si", "1a", 0, 0, 0]], "relaxed_in": "r²SCAN", "before_relaxation": {"source": "a guess, made by putting other elements into another crystal's structure, and relaxing or resizing it with learned potentials", "space_group": "P-62m", "cell": {"a": 6.453, "c": 3.38}, "sites": [["Ti", "3f", 0.4043, 0, 0], ["Fe", "3g", 0.7515, 0, 0.5], ["Ge", "2d", "1/3", "2/3", 0.5], ["Si", "1a", 0, 0, 0]]}}, "notes_on_the_results": {"notes": ["The formation energy is relative to ω-Ti (lower in r²SCAN than its usual form), ferromagnetic bcc Fe, diamond Ge and diamond Si.", "The relaxed crystal is itself among the listed phases, one built by analogy with a form of Ti₃Mn₃Ge₂Si.", "In its magnetic order, a distortion strains the crystal by up to 0.4% and shifts atoms by up to 0.01 Å, which is averaged out in the structure that is given."]}, "run_times": {"relaxation_and_ground_state": ["The learned potential PET-OMat, first guess at the structure, which DFT may not use (9 atoms): 9 s on 4 vCPUs (AMD EPYC).", "r²SCAN single point, 6 runs (9 atoms, spin-polarised): from 32 s (112 k-points) to 2.5 min (960 k-points) on 4 vCPUs (AMD EPYC), summing to 6.9 min.", "r²SCAN relaxation (9 atoms, 396 k-points, spin-polarised, 5 steps): 1.8 min on 16 vCPUs (AMD EPYC).", "r²SCAN single point, 3 runs (9 atoms, light settings): from 17 s (432 k-points) to 43 s (432 k-points, spin-polarised) on 4 vCPUs (AMD EPYC), summing to 99 s.", "r²SCAN single point, 16 runs (spin-polarised): from 15 s (18 atoms, 6×6×6 k-mesh, light settings) to 49 s (18 atoms, 480 k-points) on 16 vCPUs (AMD EPYC), summing to 7.4 min.", "r²SCAN relaxation, 4 runs (spin-polarised): from 29 s (9 atoms, 396 k-points, 6 steps) to 57 s (18 atoms, 144 k-points, 7 steps) on 16 vCPUs (AMD EPYC), summing to 2.8 min.", "r²SCAN single point with band energies (18 atoms, 480 k-points, bands at 183 k-points, spin-polarised): 2.0 min on 16 vCPUs (AMD EPYC).", "Together these used 4.3 vCPU-hours."]}}